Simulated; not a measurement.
{"formula": "Ag3Bi3MnSe8", "space_group": "R-3m", "property": "phonon spectrum", "method": {"name": "harmonic phonons by finite displacements in r²SCAN+rVV10", "program": "The DFT code for the forces and phonopy 4.13 for the interpolation, with our own scripts for the force constants and sums", "known_error": "In our tests on crystals that r²SCAN makes magnetic metals, the highest optical frequency at Γ, without any longitudinal shift, was typically 4% from the measured one and at worst 19% (12 crystals), but it gave a stable ferromagnet (hcp Co) a large imaginary mode in two programs."}, "notes": ["The force constants are from frozen waves at 4 distinct wavevectors, on a superlattice that is at least 16 Å across. The softest waves were calculated again with more k-points.", "The electrons are smeared by 0.15 eV, which weakens any anomaly that comes from the Fermi surface.", "The sums over the modes are given whether or not the crystal survives to each temperature, and leave out anharmonicity, thermal expansion, the electrons' part and the spins' part.", "The k-points can move a metal's low modes far: in our tests a denser mesh raised one by half in one metal, and made a large imaginary one real in another.", "An instability that the Fermi surface causes between the calculated wavevectors could be missed, as could a weak one to a uniform strain.", "The Debye temperature is that of a Debye spectrum with the same mean frequency, and can lie far from the usual one, which rests on the sound waves.", "The dispersion's lines are in the reciprocal axes of the conventional cell, and run from Γ up to the wave that doubles the primitive cell. A point with * is interpolated, which is least sure for the lowest branches, and can make a real mode imaginary.", "Wavevectors q are in the reciprocal axes of the conventional cell.", "The vibrations are calculated without spin–orbit coupling, which can shift them with such heavy atoms.", "The remaining notes are on the crystal's structure and ground state.", "Without a U, r²SCAN+rVV10 can turn an insulating sulfide or selenide with moments into a metal, as r²SCAN did GaV₄S₈ in our tests, though most such metals had no gap in HSE06 either.", "r²SCAN+rVV10 can give a metal moments that are too large, or that the real one lacks, and can choose the wrong order."], "values": {"has_imaginary_modes": false, "highest_frequency_cm-1": 212, "optical_frequencies_at_gamma_cm-1": [35, 35, 35, 50, 50, 55, 60, 60, 63, 72, 72, 75, 77, 77, 78, 78, 97, 103, 103, 107, 108, 110, 116, 116, 127, 127, 127, 130, 132, 132, 134, 134, 138, 138, 144, 157, 167, 167, 169, 200, 200, 212], "frequencies_at_zone_boundary_cm-1": {"q = (0, 1/2, 1)": [25, 31, 34, 36, 41, 46, 49, 51, 52, 56, 63, 67, 67, 69, 72, 75, 77, 84, 86, 88, 92, 96, 103, 109, 109, 118, 121, 127, 127, 130, 130, 134, 138, 138, 141, 142, 144, 148, 150, 155, 159, 161, 196, 197, 208], "q = (0, 0, 3/2)": [27, 27, 48, 48, 52, 54, 58, 58, 60, 62, 62, 70, 70, 71, 71, 72, 72, 74, 74, 74, 80, 86, 86, 89, 90, 90, 98, 108, 108, 116, 137, 137, 143, 143, 143, 153, 153, 156, 164, 166, 168, 168, 195, 195, 211], "q = (1/2, 0, 1/2)": [30, 34, 37, 44, 49, 50, 51, 55, 56, 56, 60, 63, 67, 69, 69, 70, 74, 74, 75, 80, 80, 80, 88, 89, 90, 95, 100, 106, 109, 116, 140, 144, 144, 145, 149, 151, 155, 158, 161, 161, 163, 166, 196, 202, 209]}, "dispersion_cm-1": {"(ζ, 0, 0)": {"ζ = 0": [0, 0, 0, 35, 35, 35, 50, 50, 55, 60, 60, 63, 72, 72, 75, 77, 77, 78, 78, 97, 103, 103, 107, 108, 110, 116, 116, 127, 127, 127, 130, 132, 132, 134, 134, 138, 138, 144, 157, 167, 167, 169, 200, 200, 212], "ζ = 3/4*": [29, 33, 41, 46, 50, 53, 55, 58, 59, 61, 62, 64, 65, 68, 71, 72, 77, 78, 78, 79, 83, 87, 93, 97, 99, 101, 106, 111, 117, 122, 125, 127, 135, 142, 149, 150, 152, 155, 160, 165, 167, 168, 196, 198, 209], "ζ = 3/2": [25, 31, 34, 36, 41, 46, 49, 51, 52, 56, 63, 67, 67, 69, 72, 75, 77, 84, 86, 88, 92, 96, 103, 109, 109, 118, 121, 127, 127, 130, 130, 134, 138, 138, 141, 142, 144, 148, 150, 155, 159, 161, 196, 197, 208]}, "(ζ, ζ, 0)": {"ζ = 0": [0, 0, 0, 35, 35, 35, 50, 50, 55, 60, 60, 63, 72, 72, 75, 77, 77, 78, 78, 97, 103, 103, 107, 108, 110, 116, 116, 127, 127, 127, 130, 132, 132, 134, 134, 138, 138, 144, 157, 167, 167, 169, 200, 200, 212], "ζ = 1/3*": [30, 32, 37, 47, 50, 51, 52, 54, 55, 57, 61, 65, 65, 66, 71, 71, 76, 78, 80, 83, 88, 91, 92, 96, 99, 108, 112, 114, 121, 123, 129, 129, 134, 147, 149, 151, 154, 156, 157, 159, 161, 161, 197, 200, 208], "ζ = 1/2": [25, 31, 34, 36, 41, 46, 49, 51, 52, 56, 63, 67, 67, 69, 72, 75, 77, 84, 86, 88, 92, 96, 103, 109, 109, 118, 121, 127, 127, 130, 130, 134, 138, 138, 141, 142, 144, 148, 150, 155, 159, 161, 196, 197, 208]}, "(0, 0, ζ)": {"ζ = 0": [0, 0, 0, 35, 35, 35, 50, 50, 55, 60, 60, 63, 72, 72, 75, 77, 77, 78, 78, 97, 103, 103, 107, 108, 110, 116, 116, 127, 127, 127, 130, 132, 132, 134, 134, 138, 138, 144, 157, 167, 167, 169, 200, 200, 212], "ζ = 3/4*": [19, 19, 39, 41, 44, 44, 53, 53, 60, 60, 60, 61, 72, 72, 74, 74, 76, 78, 78, 87, 90, 96, 96, 98, 99, 99, 106, 114, 114, 124, 134, 134, 138, 141, 141, 148, 148, 151, 155, 168, 168, 173, 198, 198, 211], "ζ = 3/2": [27, 27, 48, 48, 52, 54, 58, 58, 60, 62, 62, 70, 70, 71, 71, 72, 72, 74, 74, 74, 80, 86, 86, 89, 90, 90, 98, 108, 108, 116, 137, 137, 143, 143, 143, 153, 153, 156, 164, 166, 168, 168, 195, 195, 211]}}, "density_of_states": {"bin_width_cm-1": 20, "percent_of_modes": [0, 7, 15, 19, 13, 10, 9, 14, 6, 4, 3]}, "mean_frequency_cm-1": 102, "mean_frequency_by_element_cm-1": {"Ag": 78, "Bi": 73, "Mn": 173, "Se": 114}, "debye_temperature_of_the_mean_frequency_K": 197, "widest_gap_cm-1": 22, "branch_groups": [{"branches": 42, "range_cm-1": [0, 173], "kinetic_energy_percent": {"Se": 56, "Ag": 21, "Bi": 21}}, {"branches": 3, "range_cm-1": [195, 212], "kinetic_energy_percent": {"Mn": 77, "Se": 20}}], "zero_point_energy_meV_per_atom": 19.1, "vibrational_free_energy_meV_per_atom": {"50 K": 17, "100 K": 10, "200 K": -21, "298 K": -63, "600 K": -236, "1000 K": -526}, "vibrational_entropy_J_per_K_mol_atoms": {"50 K": 8.8, "100 K": 20.7, "200 K": 36.2, "298 K": 45.8, "600 K": 63.0, "1000 K": 75.7}, "isochoric_heat_capacity_J_per_K_mol_atoms": {"50 K": 13.4, "100 K": 20.5, "200 K": 23.6, "298 K": 24.3, "600 K": 24.8, "1000 K": 24.9}, "isochoric_specific_heat_at_298_K_J_per_g_K": 0.223, "mean_on_site_force_constant_N_per_m": {"Ag": 44, "Bi": 79, "Mn": 107, "Se": 69}, "rms_displacement_along_one_axis_at_298_K_Å": {"Ag": 0.134, "Bi": 0.113, "Mn": 0.109, "Se": 0.125}, "rms_displacement_along_one_axis_at_0_K_Å": {"Ag": 0.048, "Bi": 0.037, "Mn": 0.047, "Se": 0.048}, "rms_displacement_by_axis_at_298_K_Å": {"Ag": {"c": 0.124, "perpendicular to c": 0.139}, "Bi": {"c": 0.128, "perpendicular to c": 0.105}, "Mn": {"c": 0.113, "perpendicular to c": 0.106}, "Se": {"c": 0.119, "perpendicular to c": 0.128}}}, "structure": {"cell": {"a": 8.136, "c": 19.504}, "sites": [["Ag", "9d", 0.5, 0, 0.5], ["Bi", "9e", 0.5, 0, 0], ["Mn", "3a", 0, 0, 0], ["Se", "6c", 0, 0, 0.2449], ["Se", "18h", 0.1486, 0.8514, 0.0799]], "relaxed_in": "r²SCAN+rVV10", "starting_structure": "a calculated one from the Alexandria database"}, "ground_state": {"method": "r²SCAN+rVV10", "program": "dft", "energy_above_hull_meV_per_atom": 45, "magnetic_order": "ferromagnetic"}, "notes_on_the_results": {"notes": ["The zone's boundary is listed only where a wave doubles the cell. The softest mode there has 43% of its kinetic energy on Bi, 29% on Ag and 27% on Se. Ag moves furthest.", "The forces are those of its calculated ferromagnetic order at 0 K.", "The remaining notes are on the crystal's structure and ground state.", "The ground state's Fermi level lies about 0.5 eV below a gap of about 0.4 eV, with 2 holes between them for every 15 atoms."]}, "run_times": {"this_property": ["r²SCAN+rVV10 single point, 57 runs (spin-polarised): from 20 s (15 atoms, 128 k-points) to 9.2 min (30 atoms, 200 k-points) on 16 vCPUs (AMD EPYC), summing to 2.9 h.", "phonopy, phonon spectrum and thermal properties from given force constants (15 atoms): 2 s on 4 vCPUs (AMD EPYC).", "phonopy, phonon density of states from given force constants (15 atoms): 2 s on 4 vCPUs (AMD EPYC).", "phonopy, phonon dispersion from given force constants (15 atoms): 2 s on 4 vCPUs (AMD EPYC).", "Together these used 47 vCPU-hours."]}}